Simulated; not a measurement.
{"formula": "TiVRhAl", "space_group": "F-43m", "property": "magnetocrystalline anisotropy and orbital moments", "method": {"name": "r²SCAN with spin–orbit coupling, by second variation with a local stand-in for r²SCAN's exchange–correlation kernel in the spins' response", "program": "dft", "known_error": "Our tests hardly cover such a crystal, and so don't give its error."}, "notes": ["The crystal and its order are cubic, so to second order in the coupling no direction is favoured. The fourth-order constant that is left isn't calculated.", "Orbital moments are means over a site's atoms, within atomic spheres, in second variation, and positive where parallel to the atom's spin.", "The finest k-mesh has 216 points, with 45 empty bands and a smearing of 0.05 eV.", "The remaining notes are on the crystal's structure and ground state.", "In an intermetallic compound, boride, carbide or silicide of a transition metal, the gap in r²SCAN can be too wide as well as too narrow.", "r²SCAN can choose the wrong magnetic order, or give one to a crystal that really has none."], "caution": "Some of these results are doubtful; see the notes after them.", "values": {"anisotropy_constant_MJ_per_m3": null, "spin_magnetisation_T": 0.6, "orbital_moments_μB": {"spins along a": {"Ti": 0.003, "V": -0.003, "Rh": -0.002}}}, "structure": {"cell": {"a": 6.148}, "sites": [["Ti", "4a", 0, 0, 0], ["V", "4c", 0.25, 0.25, 0.25], ["Rh", "4d", 0.75, 0.75, 0.75], ["Al", "4b", 0.5, 0.5, 0.5]], "relaxed_in": "r²SCAN", "starting_structure": "a calculated one from the Alexandria database"}, "ground_state": {"method": "r²SCAN", "program": "dft", "energy_above_hull_meV_per_atom": 0, "magnetic_order": "ferromagnetic"}, "notes_on_the_results": {"notes": ["These values may be far off, even in sign, since it is an insulator whose Ti has 0 of one spin's d orbitals, and none of the other's, over 80% full.", "Spin–orbit coupling is added to the collinear state by second variation. In r²SCAN the spin moments within atomic spheres are Ti 0.23, V 2.26, Rh 0.06 μB. Without spin–orbit coupling, and on a rough k-mesh, the gap is about 0.5 eV."]}, "run_times": {"this_property": ["r²SCAN single point with force-theorem magnetic anisotropy (4 atoms, 6×6×6 k-mesh, spin-polarised): 11 s on 4 vCPUs (AMD EPYC)."]}}